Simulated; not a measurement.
{"formula": "Al2AmCmO6", "space_group": "Imm2", "property": "Bader charges", "method": {"name": "r²SCAN, with Bader's analysis of the density", "program": "our DFT code", "known_error": "In our tests on over 100 crystals, our DFT code's and VASP's mean charges of an element differed by 0.01 e in the median, and by about 0.3 e at most, in perchlorates, where our DFT code's match a calculation with all the electrons."}, "notes": ["A Bader charge is not an oxidation state: in a salt it's usually smaller, and in an alloy it also counts how the atoms share the space.", "Our own script averages the atoms' charges, and gives any maximum of the density on a bond between two like atoms of a non-metal or metalloid to those atoms.", "The values leave out spin–orbit coupling.", "The remaining notes are on the crystal's structure and ground state.", "Nearly all the compounds of Am and Cm from which the hull is built are copies of like elements' compounds, so a missing competing phase is likelier than usual.", "A partly filled 5f shell has several states in r²SCAN, and a calculation can end in one that is up to 0.1 eV per atom above the lowest, with another gap and another ranking of the magnetic orders. An order of the 5f electrons can distort a crystal far more here than it really does: in our tests it strained a cubic one by 3.5%. In our tests against measurement, r²SCAN bound trivalent americium too weakly, by about 0.8 eV for each Am atom, and tetravalent by 0.4. So it can make americium divalent where it really isn't.", "The ground state's moments on americium are the spins alone, without the orbital moments that spin–orbit coupling brings. In trivalent americium, the usual kind, the orbital moment cancels the spin, so americium may really have no moment.", "r²SCAN puts the filled 5f levels of americium too high and the empty ones too low, so the real gap may be much wider than r²SCAN's, as it was by 1.5 to 2 eV in our tests of three dioxides.", "The ground state's two gaps alone don't show whether spin–orbit coupling has inverted the bands.", "r²SCAN can choose the wrong magnetic order, or give one to a crystal that really has none."], "values": {"mean_charges_e": {"Al": 2.6, "Am": 2.08, "Cm": 2.11, "O": -1.56}, "mean_basin_volumes_Å3": {"Al": 3.1, "Am": 16.0, "Cm": 15.7, "O": 11.3}}, "structure": {"cell": {"a": 5.297, "b": 7.456, "c": 5.352}, "sites": [["Al", "4d", 0, 0.2499, 0], ["Am", "2a", 0, 0, 0.4949], ["Cm", "2b", 0, 0.5, 0.5052], ["O", "2a", 0, 0, 0.9378], ["O", "2b", 0, 0.5, 0.065], ["O", "8e", 0.2494, 0.2841, 0.7491]], "relaxed_in": "r²SCAN", "starting_structure": "a guess, made by putting other elements into another crystal's structure, with its cell estimated from like compounds, by learned potentials and a fit to DFT's volumes"}, "ground_state": {"method": "r²SCAN", "program": "our DFT code", "energy_above_hull_meV_per_atom": 9, "magnetic_order": "ferrimagnetic"}, "notes_on_the_results": {"notes": ["The remaining notes are on the crystal's structure and ground state.", "The crystal's relaxation began in space group Cm with 10 atoms in the primitive cell, and ended within 0.03 Å of the higher symmetry of space group Imm2."]}, "run_times": {"this_property": ["Our DFT code, r²SCAN single point with Bader charges (10 atoms, 7×7×7 k-mesh, spin-polarised): 53 s on 16 vCPUs (Intel Xeon)."]}}